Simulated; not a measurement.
{"formula": "PaRuPH", "space_group": "P4/nmm", "property": "orbital make-up of the electronic states", "method": {"name": "r²SCAN, with Löwdin's projections of the states", "program": "our DFT code", "known_error": "In our tests on 61 crystals, our DFT code and VASP agreed within 0.05 eV on a centre and 1 point on a share nine times in ten, but another choice of orbitals often changes a share by 10 to 60% of itself, and typically moves a centre by 0.1 eV, or by 0.3 for an early metal's d and 0.7 for a metal's p."}, "notes": ["Our DFT code projects the states on free atoms' orbitals, made orthogonal by Löwdin's method, and our own script averages over energy, so counts and shares are approximate.", "A shell's centre is the mean energy of the middle 80% of its filled states, over all its element's atoms, and its marks are the means around their 10% and 90% points. Its count includes its share of the bonds, so a formally empty shell has one too.", "Energies are from the Fermi level, and states are counted down to −12 eV, or −17 for Pa 6d and P 3p. A shell may have gaps between its marks, so its centre is a mean and needn't be a level. Weight in a distant band can pull a mark far out, and the centre too.", "In reality the 5f states of Pa are much changed by spin–orbit coupling and by correlation, which are left out, so their figures are only a rough guide.", "Densities of states are of both spins, and are converged to about 5%, except beside narrow peaks and in dips. Those at the Fermi level are averaged over about 0.1 eV, so beside a steep edge they take in its tail.", "The rest of the states lies in shells that aren't named, such as most elements' outer s, or in no orbital, as between the atoms. Most metals' empty p shells aren't projected on, so their neighbours' counts and shares take in part of that weight.", "The d shell of Pa is wide enough to take in part of the neighbours' states, so its weight in the filled states and at the Fermi level can be too high.", "The remaining notes are on the crystal's structure and ground state.", "Few compounds of Pa have been made, so a missing competing phase is likelier than usual.", "DFT can miss strong correlation in the 5f bands of protactinium, so the real states at the Fermi level may be quite different."], "values": {"filled_shells": {"Pa 6d": {"electrons_per_atom": 3.0, "centre_eV": -3.89, "lower_mark_eV": null, "upper_mark_eV": -0.6}, "Pa 5f": {"electrons_per_atom": 1.7, "centre_eV": -1.61, "lower_mark_eV": -4.9, "upper_mark_eV": -0.2}, "Ru 4d": {"electrons_per_atom": 7.3, "centre_eV": -3.16, "lower_mark_eV": -6.0, "upper_mark_eV": -1.1}, "P 3p": {"electrons_per_atom": 3.2, "centre_eV": -4.75, "lower_mark_eV": -6.7, "upper_mark_eV": -1.9}, "H 1s": {"electrons_per_atom": 0.9, "centre_eV": -5.34, "lower_mark_eV": -7.1, "upper_mark_eV": -2.9}}, "states_at_the_fermi_level_per_eV_per_atom": 0.55, "mean_states_per_eV_per_atom_in_ranges_from_the_fermi_level": {"−1.5 to 0 eV": 0.58, "−0.3 to 0 eV": 0.47, "0 to 0.3 eV": 0.72, "0 to 1.5 eV": 1.88}, "shares_at_the_fermi_level_percent": {"Pa 5f": 58, "Pa 6d": 18, "Ru 4d": 16, "P 3p": 5, "the rest": 4}, "states_at_the_fermi_level_per_eV_per_atom_of_its_element": {"Pa 6d": 0.39, "Pa 5f": 1.28, "Ru 4d": 0.35, "P 3p": 0.12, "H 1s": 0.003}}, "structure": {"origin_choice": 2, "cell": {"a": 4.017, "c": 6.808}, "sites": [["Pa", "2c", 0.25, 0.25, 0.3313], ["Ru", "2a", 0.75, 0.25, 0], ["P", "2c", 0.25, 0.25, 0.8024], ["H", "2b", 0.75, 0.25, 0.5]], "relaxed_in": "r²SCAN", "starting_structure": "a calculated one from the Alexandria database"}, "ground_state": {"method": "r²SCAN", "program": "our DFT code", "energy_above_hull_meV_per_atom": 0, "magnetic_order": "none"}, "notes_on_the_results": {"notes": ["Part of Pa 6d lies far down, among the s bands, which pull its lower mark down to −8.6 eV, so that isn't given as a value.", "Within 1.5 eV of the Fermi level the density of states, per eV and atom and averaged over about 0.1 eV, is highest (3.62) at +1.15 eV. Within 1.5 eV of the Fermi level it is lowest (0.37) at the lower end of that range."]}, "run_times": {"this_property": ["Our DFT code, r²SCAN single point with density of states (8 atoms, 405 k-points, 2,560-point k-mesh for the density of states): 48 s on 4 vCPUs (Intel Xeon)."]}}